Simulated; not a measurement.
{"molecule": "TaO", "what": "The cross section and rate for the ionisation of tantalum monoxide by electrons, with its polarisability, in the gas", "formula": "OTa", "about": "Each species is calculated as one molecule in vacuum, in its lowest form found. Molecules are chosen to fill series, and some have never been made.", "series": ["The ions of MO, in the gas", "The ions of TaX (X doubly bound), in the gas", "The ions of Ta(O)Hₙ, in the gas", "The ions of Ta(O)Meₙ, in the gas", "The ions of TaOFₙ, in the gas", "The ions of TaOClₙ, in the gas", "The ions of TaOBrₙ, in the gas", "The ions of TaOIₙ, in the gas", "The ions of TaO(NH2)ₙ, in the gas", "The ions of TaO(OH)ₙ, in the gas", "The ions of TaO(OMe)ₙ, in the gas"], "method": {"structure": "The lowest form found of the neutral, a doublet, from starts that the learned potential OrbMol-v2 proposed. It was relaxed in ωB97X-D3(BJ), in PySCF.", "cross_section": "The binary-encounter-Bethe (BEB) model of Kim and Rudd (Phys. Rev. A 50, 3954), a formula with no fitted constant, on the binding and kinetic energies of Hartree–Fock orbitals from PySCF 2.15.1. Those are in def2-TZVP. The level with the largest share (96%) of the orbital that ωB97X-D3(BJ)'s ion lacks is moved to ωB97M-V's vertical ionisation energy, as is any that lies above that, and the others keep Hartree–Fock's energies, which are often too deep. The rates depend strongly on those levels, so they're rougher than the peak. It's the total over all the ions that a collision gives, but leaves out excitation followed by autoionisation. Orbitals of like energies are listed together. Atoms beyond Ne have that basis uncontracted, and SBKJC core potentials, after Huo and Kim (Chem. Phys. Lett. 319, 576). Ionisation from those cores is left out.", "on_G₀W₀'s_levels": "The same sum, on ωB97X-D3(BJ)'s orbitals in that basis, with their binding energies from PySCF's G₀W₀ (density-fitted, by analytic continuation), and with no level moved. Each estimates a band of the photoelectron spectrum, without spin–orbit coupling, though beyond about 20 eV a real band often breaks up into satellites. Levels that DFT puts deeper than 40 eV only keep DFT's energies, and are marked so. A level's make-up is Löwdin's, in the free atoms' orbitals. Each spin has levels of its own, which only roughly stand for the ion's multiplets.", "dipole_and_polarisability": "ωB97M-V without its VV10 term, in PySCF, with all electrons in x2c-TZVPPall and diffuse functions. The polarisability is the electronic part alone, from the dipole in small static fields."}, "checks_against_measurements": ["On 1 measured peak cross section of a transition metal's compound, BEB on Hartree–Fock's levels is off by 0.30 Å² (2.0%), but that is too few to judge. BEB on G₀W₀'s levels is off by 9.7%.", "The rates, and the cross sections away from the peak, aren't checked.", "On 23 measured first photoelectron bands of transition metals' compounds (mostly closed shells), G₀W₀ is off by a mean of 0.25 eV (2.6%) and at most 0.7 eV, which passes the limit of 5% that was set beforehand. Their deeper levels aren't checked.", "On 16 measured polarisabilities (of hydrides, halides, three metallocenes and OsO4), ωB97M-V is off by a mean of 0.31 Å³ (3.6%), which passes the limit of 6% that was set beforehand, as do its trends. It had no case like this one, so this counts as unchecked."], "vertical_ionisation_energy_eV": {"ωB97M-V": 8.11, "PBE0-D3(BJ)": 7.82, "r²SCAN-D4": 7.79, "B2GP-PLYP-D3(BJ)": 7.88, "CCSD(T)": 7.99}, "Hartree–Fock_orbitals_[binding_eV,kinetic_eV,electrons]": [[7.3, 11.2, 1, "moved to the ionisation energy"], [8.4, 16.7, 1], [10.3, 41.4, 1], [13.3, 50.6, 2], [14.1, 55.2, 2], [14.4, 64.5, 2], [32.3, 81.4, 1], [33.1, 83.1, 1], [49.0, 47.4, 2], [51.5, 46.2, 4], [89.4, 35.9, 2], [559.3, 794.6, 2]], "BEB_cross_section_Å²": {"10 eV": 0.592, "12 eV": 1.3, "15 eV": 2.3, "20 eV": 3.85, "30 eV": 5.5, "50 eV": 6.48, "70 eV": 6.59, "100 eV": 6.29, "200 eV": 4.96, "500 eV": 2.94, "1000 eV": 1.79}, "its_peak": {"eV": 64, "Å²": 6.6}, "BEB_rate_coefficient_for_Maxwellian_electrons_m³_per_s": {"kT = 2 eV": {"value": 6.4e-16, "with_the_methods'_highest_and_lowest_ionisation_energies": [6.4e-16, 7.3e-16]}, "kT = 3 eV": {"value": 3.5e-15, "with_the_methods'_highest_and_lowest_ionisation_energies": [3.5e-15, 3.8e-15]}, "kT = 5 eV": {"value": 1.6e-14, "with_the_methods'_highest_and_lowest_ionisation_energies": [1.6e-14, 1.7e-14]}, "kT = 10 eV": {"value": 6.2e-14, "with_the_methods'_highest_and_lowest_ionisation_energies": [6.2e-14, 6.4e-14]}}, "on_G₀W₀'s_levels": {"G₀W₀_levels_[binding_eV,kinetic_eV,electrons,make-up]": [[7.7, 14.0, 1, "85% Ta 6s"], [8.2, 39.8, 1, "98% Ta 5d"], [8.4, 15.7, 1, "83% Ta 6s"], [12.7, 54.6, 4, "76% O 2p, 22% Ta 5d"], [12.9, 65.2, 2, "75% O 2p"], [27.7, 84.0, 2, "80% O 2s"], [45.1, 47.1, 2, "100% Ta 5p", "DFT's"], [46.3, 46.3, 4, "97% Ta 5p", "DFT's"], [80.2, 36.4, 2, "98% Ta 5s", "DFT's"], [523.1, 793.9, 2, "100% O 1s", "DFT's"]], "BEB_cross_section_Å²": {"8 eV": 0.0506, "10 eV": 0.851, "12 eV": 1.65, "15 eV": 2.92, "20 eV": 4.61, "30 eV": 6.37, "50 eV": 7.42, "70 eV": 7.51, "100 eV": 7.13, "200 eV": 5.59, "500 eV": 3.29, "1000 eV": 2.0}, "its_peak": {"eV": 63, "Å²": 7.53}, "BEB_rate_coefficient_for_Maxwellian_electrons_m³_per_s": {"kT = 2 eV": 8.6e-16, "kT = 3 eV": 4.5e-15, "kT = 5 eV": 2e-14, "kT = 10 eV": 7.4e-14}, "agreement": "Its first level, at 7.73 eV, is 4% below ωB97M-V's vertical ionisation energy without its spin–orbit shift. Its peak is 14% above that on Hartree–Fock's levels, and its rate at kT = 3 eV is 29% above theirs."}, "in_ωB97M-V": {"dipole_moment_D": 3.01, "mean_polarisability_Å³": 10.7}, "atoms_in_ωB97X-D3(BJ)_Å": "Ta 0.000 0.000 0.000; O -1.376 0.324 0.912", "run_times": ["ωB97X-D3(BJ) relaxations of a neutral species, with its vibrations, and its single points in four functionals and with spin–orbit coupling, and its ions at that structure, its Hartree–Fock orbitals and its dipole in small fields, in PySCF (2 atoms): 336 s on 4 vCPUs (AMD EPYC).", "ωB97X-D3(BJ) single points of a neutral and its cation, with the neutral's Hartree–Fock orbitals and G0W0 levels, in PySCF (2 atoms): 10 s on 4 vCPUs (AMD EPYC)."]}